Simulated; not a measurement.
{"formula": "Cs2NaLuCl6", "space_group": "Fm-3m", "property": "Bader charges", "method": {"name": "r²SCAN+rVV10, with Bader's analysis of the density", "program": "our DFT code", "known_error": "In our tests on over 100 crystals, our DFT code's and VASP's mean charges of an element differed by 0.01 e in the median, and by about 0.3 e at most, in perchlorates, where our DFT code's match a calculation with all the electrons."}, "notes": ["A Bader charge is not an oxidation state: in a salt it's usually smaller, and in an alloy it also counts how the atoms share the space.", "Our own script averages the atoms' charges, and gives any maximum of the density on a bond between two like atoms of a non-metal or metalloid to those atoms.", "The remaining notes are on the crystal's structure and ground state.", "The gap of a halide in r²SCAN+rVV10 is typically 25 to 35% too narrow, by our tests."], "structure": {"cell": {"a": 10.55}, "sites": [["Cs", "8c", 0.25, 0.25, 0.25], ["Na", "4a", 0, 0, 0], ["Lu", "4b", 0.5, 0.5, 0.5], ["Cl", "24e", 0.2566, 0, 0]], "relaxed_in": "r²SCAN+rVV10", "starting_structure": "a calculated one from the Materials Project"}, "values": {"mean_charges_e": {"Cs": 0.88, "Na": 0.88, "Lu": 2.13, "Cl": -0.8}, "mean_basin_volumes_Å3": {"Cs": 37.8, "Na": 8.6, "Lu": 12.9, "Cl": 32.8}}, "ground_state": {"method": "r²SCAN+rVV10", "program": "our DFT code", "energy_above_hull_meV_per_atom": 0, "magnetic_order": "none"}, "run_times": {"this_property": ["Our DFT code, r²SCAN+rVV10 single point with Bader charges (10 atoms, 5×5×5 k-mesh): 21 s on 4 vCPUs (Intel Xeon)."]}}